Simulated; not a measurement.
{"formula": "Ca4P6O19", "space_group": "P-1", "property": "effective masses", "method": {"name": "r²SCAN without spin–orbit coupling or phonons, as the bare bands' conductivity masses, averaged over each edge's carriers at 300 K", "program": "The DFT code and BoltzTraP2 26.3.1", "known_error": "We have no test on bands as narrow as its holes', whose masses depend strongly on the functional, and whose real carriers often hop as small polarons, while in our tests the electrons' masses of 12 semiconductors were 8% off HSE06's."}, "notes": ["A carrier's mass is the harmonic mean over directions.", "The distance to the next band is the least at one k-point, among the states within 0.1 eV of the edge.", "A density-of-states mass gives the effective density of states at 300 K, and can lie under the conductivity mass where a band isn't parabolic.", "Values are capped at 50 mₑ. A heavier mass is only rough, and the interpolation's noise can make it far too light.", "Coordinates of k are in the reciprocal axes of the conventional cell.", "The remaining notes are on the crystal's structure and ground state.", "The gap in r²SCAN is typically 20 to 30% too narrow, by our tests."], "structure": {"cell": {"a": 6.872, "b": 9.173, "c": 12.82, "alpha": 109.59, "beta": 99.91, "gamma": 91.63}, "sites": [["Ca", "2i", 0.0264, 0.1837, 0.1478], ["Ca", "2i", 0.0986, 0.6484, 0.3338], ["Ca", "2i", 0.1878, 0.0094, 0.6348], ["Ca", "2i", 0.3537, 0.8716, 0.1223], ["P", "2i", 0.125, 0.1875, 0.88], ["P", "2i", 0.2049, 0.6307, 0.6212], ["P", "2i", 0.2728, 0.0526, 0.3754], ["P", "2i", 0.2857, 0.4621, 0.0923], ["P", "2i", 0.3733, 0.3314, 0.5833], ["P", "2i", 0.465, 0.759, 0.8496], ["O", "2i", 0.0023, 0.1172, 0.9436], ["O", "2i", 0.0061, 0.7753, 0.2126], ["O", "2i", 0.0496, 0.5941, 0.6795], ["O", "2i", 0.1113, 0.0958, 0.2973], ["O", "2i", 0.1286, 0.4324, 0.1523], ["O", "2i", 0.1601, 0.7245, 0.5462], ["O", "2i", 0.1792, 0.9681, 0.4417], ["O", "2i", 0.2197, 0.2677, 0.6307], ["O", "2i", 0.2404, 0.35, 0.9652], ["O", "2i", 0.2891, 0.0892, 0.8369], ["O", "2i", 0.2887, 0.477, 0.5504], ["O", "2i", 0.3066, 0.8138, 0.9163], ["O", "2i", 0.3355, 0.6204, 0.0943], ["O", "2i", 0.3502, 0.1336, 0.1202], ["O", "2i", 0.3892, 0.2156, 0.4635], ["O", "2i", 0.3902, 0.7255, 0.7181], ["O", "2i", 0.4241, 0.6185, 0.3492], ["O", "2i", 0.4378, 0.9725, 0.3201], ["O", "2i", 0.4901, 0.4047, 0.1422]], "relaxed_in": "r²SCAN", "starting_structure": "a calculated one from the Materials Project"}, "values": {"electron_mass_mₑ": 0.53, "electron_masses_by_direction_mₑ": {"at 16° from [111]": 0.51, "at 19° from [1−10]": 0.52, "at 16° from [11−1]": 0.58}, "electron_density_of_states_mass_mₑ": 0.53, "effective_density_of_conduction_states_at_300_K_per_cm3": 9.6e+18, "conduction_bottom_at": "Γ", "distance_to_the_next_conduction_band_eV": 0.89, "hole_mass_mₑ": 43, "hole_masses_by_direction_mₑ": {"at 3° from c": 19, "at 6° from the normal to the bc plane": "over 50", "normal to the ac plane": "over 50"}, "hole_density_of_states_mass_mₑ": 16, "effective_density_of_valence_states_at_300_K_per_cm3": 1.6e+21, "valence_top_at": "zone-boundary point k = (0, 0, 0.5)", "distance_to_the_next_valence_band_eV": 0.01}, "ground_state": {"method": "r²SCAN", "program": "dft", "energy_above_hull_meV_per_atom": 1, "magnetic_order": "none"}, "notes_on_the_results": {"notes": ["Holes, whose edge lies at the zone-boundary point k = (0, 0, 0.5): 19.3 mₑ at 3° from c, 66 at 6° from the normal to the bc plane and 320 normal to the ac plane, with a harmonic mean of 42.8. Their density-of-states mass, with all bands and valleys, is 16.0 mₑ. At the edge's own wavevector, the next band lies 0.10 eV lower. Among the states within 0.1 eV of the edge, that vertical distance falls to about 0.01 eV."]}, "run_times": {"this_property": ["r²SCAN single point with band energies, 6 runs (58 atoms, 18 k-points): from 14 s (bands at 1 k-point) to 2.2 min (bands at 320 k-points) on 16 vCPUs (AMD EPYC), summing to 9.2 min.", "BoltzTraP2, band interpolation and Boltzmann transport (58 atoms, 10 bands, 466 irreducible k-points): 6 s on 4 vCPUs (AMD EPYC).", "Together these used 2.5 vCPU-hours."]}}